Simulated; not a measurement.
{"subject": "A step of wet etching: the Ge–O bond of Ge(OH)F₂–OGe(OH)₃, attacked in water by water, with 3 further water molecules", "context": "The cluster is a free molecule that stands for one site of GeO₂, with no lattice to hold it. The etchant is met in rinses and every aqueous bath. Clusters and etchants are crossed systematically, so this needn't be a workable etch, and one step's rate isn't a film's etch rate.", "cluster_smiles": "[OH][Ge]([OH])([OH])[O:2][Ge:1]([OH])([F])[F]", "etchant_smiles": "[OH2:3]", "numbered_atoms": "1 is the centre, 2 leaves it, and 3 or an atom like it attacks. Protons on N, O, S and halogens are free to move, so the names are of the starting forms.", "total_charge": 0, "method": {"search": "A learned potential (OrbMol-v2), with a correction for the solvent that we fitted to DFT, searched at random for the complexes, intermediates and saddles, with protons passing directly or by way of the other molecules. It kept only paths on which the named etchant breaks the named bond, though a water may bind the centre too, and which leave the cluster's other bonds whole. So an attack by another of the molecules, on another bond or on a capping group may be faster. Most of that search ran on a quicker network that we taught to copy the potential, which then refined the lowest. All structures are closed shells, so no path by way of radicals, or of the solid's own electrons and holes, was searched.", "structures_and_vibrations": "B3LYP-D4 in PySCF, in a C-PCM continuum of water with SMD's radii (but at least 2 Å for metals), then converged the lowest candidates, followed each saddle downhill to both its ends by relaxations in short steps, and gave the vibrations, by differences of its forces. Its basis is def2-SVP on H to F, and def2-TZVP on heavier atoms without the main groups' f functions, with diffuse functions on N, chalcogens and halogens. Every structure, vibration and energy here is from DFT or beyond. ", "energies": "Final energies are single points by PySCF, in the def2-TZVPD basis with density fitting, in SMD's continuum of water at 25 °C, with SMD18's radii for Br and I and at least 2 Å for each metal. Elements past Kr have def2's scalar-relativistic core potentials, and there is no other relativity, no spin–orbit coupling and no counterpoise correction. The second continuum is C-PCM, with 1.2 times the van der Waals radii (1.32 Å for H, and at least 2.4 Å for metals) and no surface tensions. The values in a vacuum are on the same structures. There most ions with two or more negative charges don't bind their last electrons, which only the basis holds in. CCSD(T) is a composite estimate of its basis limit in a vacuum, with ωB97M-V's solvation energy added: Hartree–Fock in quadruple zeta, MP2's correlation extrapolated from triple and quadruple zeta (both by PySCF), and Psi4's DLPNO-CCSD(T) less its local MP2 in triple zeta, with its normal cut-offs, but for a tight one on pairs and looser ones on triples. The bases are jun-cc-pV(n+d)Z for H, B to F and Al to Cl, cc-pwCVnZ for the d block, and aug-cc-pwCVnZ less its highest diffuse shell for the heavier p block, with core potentials from Cu on. The d block's outer cores and the heavier p block's d shells are correlated, and other cores are frozen. On 14 small reactions of ours, the local approximation was 0.014 eV (0.6% of their mean size) from canonical CCSD(T) on average, and at most 0.04 eV (3%), and bound every complex a little too weakly.", "charges_and_bond_orders": "Charges, Wiberg's bond orders (both in intrinsic atomic orbitals) and frontier levels are ωB97M-V's in SMD. Atoms are numbered by their lines in that point's own structure, and angles are in degrees.", "free_energies": "A free energy adds to each method's energy the zero-point and thermal terms of a rigid rotor and harmonic oscillator, with Grimme's free-rotor entropy for soft modes, at 1 mol/L. Each state is the lowest arrangement that was found for it, with no symmetry number or entropy of conformers, so values are for one bond. Changes of conformer and of hydrogen bonds, the moves of protons away from an intermediate's centre or within the reactants' and products' complexes, and a metal's uptake of water are all taken to be fast.", "barriers_and_rates": "The barrier is the largest rise in free energy along the path, from the separate reactants, their complex, or any intermediate that is reached before that rise's top. B3LYP-D4, with estimated thermal terms, judges which minima off the path are so reached. But where such a minimum seemed deep enough to raise the barrier, and its way in lay within about 30 kJ/mol of that top, ωB97M-V at 25 °C settles it for all methods. Every method's barrier is along the path that is lowest by ωB97M-V, which needn't be its own lowest. Rates are Eyring's, with no tunnelling or recrossing. The continuum is that of pure water at 25 °C at every temperature, which is a rough stand-in for a hot or concentrated bath, and its own entropy is counted in the energy. Bringing molecules together costs a gas's entropy here, so a barrier from the separate reactants probably grows too fast with temperature, by roughly 15 kJ/mol in 100 K, and these rates give no reliable activation energy."}, "known_errors": "These calculations missed their check against measurements, in every method. On 31 measured rates of molecules in water, ωB97M-V's barriers are 13 kJ/mol (17%) off on average, which is over a hundredfold in rate. It orders 49 of 53 clearly different pairs of molecules' rates rightly, but its differences are about as far off as the measured ones are large. Against 19 etch rates of Si, Ge and their compounds, each taken as one site's barrier, it's 27 kJ/mol (30%) off, and orders only 16 of 21 clear pairs rightly, so it doesn't predict selectivities. Its 22 activation energies are 30 kJ/mol (51%) too low on average. No molecule tested an oxidation, fluoride's attack on Si, or any bond of Si or Ge but Si–O, and nothing tested HfO₂, ZrO₂, a low-k film or any III–V compound but AlN. In our own tests, three new searches in place of the one, with an earlier and less thorough way of following them up, moved 102 barriers by 4 kJ/mol (6%) on average, 13 of them by over 10, and by at most 26. Converging and vibrating the structures again in a triple-zeta basis on every atom moved 21 smaller cases' barriers by 1.2 kJ/mol (1.4%) on average, and by at most 4. The forces leave out the grid's response. Adding it, on a finer grid, moved 34 structures' free energies by 0.3 kJ/mol on average (0.4% of a typical barrier), and by at most 3.", "separate_reactants": {"about": "The zero of every level is the cluster alone at 1 mol/L, and the etchant together with its waters at 13.8 mol/L, which is pure water's 55.3 shared among such clusters, each in the continuum.", "cluster": {"centre": "Ge6", "centre's_charge": 1.93, "centre's_neighbours": [{"atoms": "Ge6–O5", "group": "O(Ge), which leaves", "length_ang": 1.744, "bond_order": 0.81, "charge": -0.93, "hydrogen_bonds_accepted": 0}, {"atoms": "Ge6–O7", "group": "OH", "length_ang": 1.748, "bond_order": 0.84, "charge": -0.85, "hydrogen_bonds_accepted": 0, "angle_from_the_leaving_atom": 116}, {"atoms": "Ge6–F8", "group": "F", "length_ang": 1.743, "bond_order": 0.66, "charge": -0.56, "hydrogen_bonds_accepted": 0, "angle_from_the_leaving_atom": 109}, {"atoms": "Ge6–F9", "group": "F", "length_ang": 1.743, "bond_order": 0.66, "charge": -0.56, "hydrogen_bonds_accepted": 0, "angle_from_the_leaving_atom": 109}], "highest_filled_eV": -11.834, "lowest_empty_eV": 0.114}, "etchant_with_its_waters": {"molecules": "4 H₂O", "highest_filled_eV": -11.552}}, "mechanism": "associative: the centre takes a new group, and the bond breaks afterwards", "lowest_path_found": [{"point": "the reactants' complex", "molecules": "Ge₂H₄O₅F₂ + 4 H₂O", "free_energy_at_25_C_kJ_per_mol": {"ωB97M-V": 6.4, "PBE0-D3(BJ)": -0.5, "r²SCAN-D4": -3.6, "LC-ωPBE-D3(BJ)": 7.7, "ωB97M-V in C-PCM": 9.3}, "energy_without_thermal_terms_by_ωB97M-V_kJ_per_mol": -55.4, "centre": "Ge6", "centre's_charge": 1.91, "centre's_neighbours": [{"atoms": "Ge6–O5", "group": "O(Ge), which leaves", "length_ang": 1.739, "bond_order": 0.81, "charge": -0.93, "hydrogen_bonds_accepted": 0}, {"atoms": "Ge6–O7", "group": "OH", "length_ang": 1.739, "bond_order": 0.85, "charge": -0.85, "hydrogen_bonds_accepted": 1, "angle_from_the_leaving_atom": 120}, {"atoms": "Ge6–F8", "group": "F", "length_ang": 1.748, "bond_order": 0.65, "charge": -0.56, "hydrogen_bonds_accepted": 0, "angle_from_the_leaving_atom": 106}, {"atoms": "Ge6–F9", "group": "F", "length_ang": 1.746, "bond_order": 0.65, "charge": -0.56, "hydrogen_bonds_accepted": 0, "angle_from_the_leaving_atom": 108}]}, {"point": "saddle 1", "what": "Between the two ends of its descents, Ge6–O11 forms.", "unstable_mode_per_cm": "54i", "that_mode_mostly_changes": ["Ge6–O11"], "free_energy_at_25_C_kJ_per_mol": {"ωB97M-V": 11.4, "PBE0-D3(BJ)": 9.0, "r²SCAN-D4": 4.0, "LC-ωPBE-D3(BJ)": 14.7, "ωB97M-V in C-PCM": 5.5}, "energy_without_thermal_terms_by_ωB97M-V_kJ_per_mol": -51.6, "centre": "Ge6", "centre's_charge": 1.9, "centre's_neighbours": [{"atoms": "Ge6–O5", "group": "O(Ge), which leaves", "length_ang": 1.738, "bond_order": 0.81, "charge": -0.93, "hydrogen_bonds_accepted": 0}, {"atoms": "Ge6–O7", "group": "OH", "length_ang": 1.737, "bond_order": 0.86, "charge": -0.87, "hydrogen_bonds_accepted": 0, "angle_from_the_leaving_atom": 121}, {"atoms": "Ge6–F8", "group": "F", "length_ang": 1.756, "bond_order": 0.63, "charge": -0.57, "hydrogen_bonds_accepted": 0, "angle_from_the_leaving_atom": 104}, {"atoms": "Ge6–F9", "group": "F", "length_ang": 1.749, "bond_order": 0.64, "charge": -0.56, "hydrogen_bonds_accepted": 0, "angle_from_the_leaving_atom": 112}, {"atoms": "Ge6–O11", "group": "OH₂", "length_ang": 3.072, "bond_order": 0.05, "charge": -0.76, "hydrogen_bonds_accepted": 1, "angle_from_the_leaving_atom": 83}]}, {"point": "intermediate 1", "what": "an adduct", "molecules": "Ge₂H₆O₆F₂ + 3 H₂O", "free_energy_at_25_C_kJ_per_mol": {"ωB97M-V": -7.4, "PBE0-D3(BJ)": -7.2, "r²SCAN-D4": -17.1, "LC-ωPBE-D3(BJ)": -3.9, "ωB97M-V in C-PCM": 0.6}, "energy_without_thermal_terms_by_ωB97M-V_kJ_per_mol": -81.0, "centre": "Ge6", "centre's_charge": 1.84, "centre's_neighbours": [{"atoms": "Ge6–O5", "group": "O(Ge), which leaves", "length_ang": 1.77, "bond_order": 0.74, "charge": -0.94, "hydrogen_bonds_accepted": 0}, {"atoms": "Ge6–O7", "group": "OH", "length_ang": 1.794, "bond_order": 0.73, "charge": -0.84, "hydrogen_bonds_accepted": 1, "angle_from_the_leaving_atom": 123}, {"atoms": "Ge6–F8", "group": "F", "length_ang": 1.773, "bond_order": 0.61, "charge": -0.58, "hydrogen_bonds_accepted": 0, "angle_from_the_leaving_atom": 113}, {"atoms": "Ge6–F9", "group": "F", "length_ang": 1.82, "bond_order": 0.54, "charge": -0.62, "hydrogen_bonds_accepted": 0, "angle_from_the_leaving_atom": 94}, {"atoms": "Ge6–O13", "group": "OH₂", "length_ang": 1.982, "bond_order": 0.43, "charge": -0.7, "hydrogen_bonds_accepted": 0, "angle_from_the_leaving_atom": 95}]}, {"point": "saddle 2", "what": "Between the two ends of its descents, Ge6–O13 forms.", "unstable_mode_per_cm": "105i", "that_mode_mostly_changes": ["Ge6–O13"], "free_energy_at_25_C_kJ_per_mol": {"ωB97M-V": -1.5, "PBE0-D3(BJ)": 4.5, "r²SCAN-D4": -7.5, "LC-ωPBE-D3(BJ)": 1.3, "ωB97M-V in C-PCM": 3.4}, "energy_without_thermal_terms_by_ωB97M-V_kJ_per_mol": -54.7, "centre": "Ge6", "centre's_charge": 1.82, "centre's_neighbours": [{"atoms": "Ge6–O5", "group": "O(Ge), which leaves", "length_ang": 1.782, "bond_order": 0.71, "charge": -0.94, "hydrogen_bonds_accepted": 0}, {"atoms": "Ge6–O7", "group": "OH₂", "length_ang": 1.965, "bond_order": 0.44, "charge": -0.7, "hydrogen_bonds_accepted": 0, "angle_from_the_leaving_atom": 98}, {"atoms": "Ge6–F8", "group": "F", "length_ang": 1.781, "bond_order": 0.59, "charge": -0.59, "hydrogen_bonds_accepted": 0, "angle_from_the_leaving_atom": 105}, {"atoms": "Ge6–F9", "group": "F", "length_ang": 1.818, "bond_order": 0.54, "charge": -0.62, "hydrogen_bonds_accepted": 0, "angle_from_the_leaving_atom": 96}, {"atoms": "Ge6–O10", "group": "OH", "length_ang": 1.79, "bond_order": 0.75, "charge": -0.87, "hydrogen_bonds_accepted": 0, "angle_from_the_leaving_atom": 115}, {"atoms": "Ge6–O13", "group": "OH₂", "length_ang": 3.15, "bond_order": 0.04, "charge": -0.8, "hydrogen_bonds_accepted": 0, "angle_from_the_leaving_atom": 173}], "other_imaginary_modes_counted_as_real_per_cm": ["40i"]}, {"point": "intermediate 2", "what": "an adduct", "molecules": "Ge₂H₈O₇F₂ + 2 H₂O", "free_energy_at_25_C_kJ_per_mol": {"ωB97M-V": -13.5, "PBE0-D3(BJ)": -6.6, "r²SCAN-D4": -23.5, "LC-ωPBE-D3(BJ)": -8.6, "ωB97M-V in C-PCM": -13.8}, "energy_without_thermal_terms_by_ωB97M-V_kJ_per_mol": -81.1, "centre": "Ge6", "centre's_charge": 1.78, "centre's_neighbours": [{"atoms": "Ge6–O5", "group": "O(Ge), which leaves", "length_ang": 1.83, "bond_order": 0.63, "charge": -0.96, "hydrogen_bonds_accepted": 0}, {"atoms": "Ge6–O7", "group": "OH", "length_ang": 1.841, "bond_order": 0.64, "charge": -0.86, "hydrogen_bonds_accepted": 1, "angle_from_the_leaving_atom": 98}, {"atoms": "Ge6–F8", "group": "F", "length_ang": 1.829, "bond_order": 0.52, "charge": -0.62, "hydrogen_bonds_accepted": 0, "angle_from_the_leaving_atom": 166}, {"atoms": "Ge6–F9", "group": "F", "length_ang": 1.812, "bond_order": 0.54, "charge": -0.62, "hydrogen_bonds_accepted": 0, "angle_from_the_leaving_atom": 95}, {"atoms": "Ge6–O10", "group": "OH₂", "length_ang": 2.007, "bond_order": 0.41, "charge": -0.68, "hydrogen_bonds_accepted": 0, "angle_from_the_leaving_atom": 85}, {"atoms": "Ge6–O11", "group": "OH₂", "length_ang": 2.042, "bond_order": 0.37, "charge": -0.69, "hydrogen_bonds_accepted": 0, "angle_from_the_leaving_atom": 89}], "imaginary_modes_counted_as_real_per_cm": ["21i"]}, {"point": "saddle 3", "what": "Between the two ends of its descents, H18 moves from O7 to O12.", "unstable_mode_per_cm": "530i", "that_mode_mostly_changes": ["O7–H18", "O12–H18"], "free_energy_at_25_C_kJ_per_mol": {"ωB97M-V": 1.1, "PBE0-D3(BJ)": 4.0, "r²SCAN-D4": -15.2, "LC-ωPBE-D3(BJ)": 3.6, "ωB97M-V in C-PCM": 2.7}, "energy_without_thermal_terms_by_ωB97M-V_kJ_per_mol": -61.9, "note": "By ωB97M-V, with the thermal terms, it lies under a neighbouring minimum, and so is no barrier from that side.", "centre": "Ge6", "centre's_charge": 1.78, "centre's_neighbours": [{"atoms": "Ge6–O5", "group": "O(Ge), which leaves", "length_ang": 1.856, "bond_order": 0.59, "charge": -0.95, "hydrogen_bonds_accepted": 0}, {"atoms": "Ge6–O7", "group": "OH", "length_ang": 1.908, "bond_order": 0.51, "charge": -0.76, "hydrogen_bonds_accepted": 1, "angle_from_the_leaving_atom": 90}, {"atoms": "Ge6–F8", "group": "F", "length_ang": 1.834, "bond_order": 0.51, "charge": -0.63, "hydrogen_bonds_accepted": 0, "angle_from_the_leaving_atom": 172}, {"atoms": "Ge6–F9", "group": "F", "length_ang": 1.827, "bond_order": 0.53, "charge": -0.63, "hydrogen_bonds_accepted": 0, "angle_from_the_leaving_atom": 91}, {"atoms": "Ge6–O10", "group": "OH", "length_ang": 1.84, "bond_order": 0.64, "charge": -0.86, "hydrogen_bonds_accepted": 1, "angle_from_the_leaving_atom": 94}, {"atoms": "Ge6–O13", "group": "OH₂", "length_ang": 2.098, "bond_order": 0.34, "charge": -0.68, "hydrogen_bonds_accepted": 0, "angle_from_the_leaving_atom": 90}], "other_changing_bonds": [{"atoms": "O7–H18", "length_ang": 1.214, "bond_order": 0.41}, {"atoms": "O12–H18", "length_ang": 1.202, "bond_order": 0.42}]}, {"point": "intermediate 3", "what": "an adduct", "molecules": "Ge₂H₇O₇F₂⁻ + H₃O⁺ + H₂O", "free_energy_at_25_C_kJ_per_mol": {"ωB97M-V": 7.5, "PBE0-D3(BJ)": 11.0, "r²SCAN-D4": -8.0, "LC-ωPBE-D3(BJ)": 11.0, "ωB97M-V in C-PCM": 10.4}, "energy_without_thermal_terms_by_ωB97M-V_kJ_per_mol": -61.6, "centre": "Ge6", "centre's_charge": 1.77, "centre's_neighbours": [{"atoms": "Ge6–O5", "group": "O(Ge), which leaves", "length_ang": 1.866, "bond_order": 0.58, "charge": -0.96, "hydrogen_bonds_accepted": 0}, {"atoms": "Ge6–O7", "group": "OH", "length_ang": 1.872, "bond_order": 0.57, "charge": -0.82, "hydrogen_bonds_accepted": 1, "angle_from_the_leaving_atom": 91}, {"atoms": "Ge6–F8", "group": "F", "length_ang": 1.841, "bond_order": 0.51, "charge": -0.64, "hydrogen_bonds_accepted": 0, "angle_from_the_leaving_atom": 172}, {"atoms": "Ge6–F9", "group": "F", "length_ang": 1.833, "bond_order": 0.52, "charge": -0.63, "hydrogen_bonds_accepted": 0, "angle_from_the_leaving_atom": 90}, {"atoms": "Ge6–O10", "group": "OH", "length_ang": 1.846, "bond_order": 0.62, "charge": -0.86, "hydrogen_bonds_accepted": 1, "angle_from_the_leaving_atom": 94}, {"atoms": "Ge6–O13", "group": "OH₂", "length_ang": 2.119, "bond_order": 0.33, "charge": -0.68, "hydrogen_bonds_accepted": 0, "angle_from_the_leaving_atom": 89}]}, {"point": "saddle 4", "what": "Between the two ends of its descents, H22 moves from O12 to O5.", "unstable_mode_per_cm": "511i", "that_mode_mostly_changes": ["O12–H22", "O5–H22"], "free_energy_at_25_C_kJ_per_mol": {"ωB97M-V": 6.7, "PBE0-D3(BJ)": 13.0, "r²SCAN-D4": -8.8, "LC-ωPBE-D3(BJ)": 10.7, "ωB97M-V in C-PCM": 9.0}, "energy_without_thermal_terms_by_ωB97M-V_kJ_per_mol": -48.7, "note": "By ωB97M-V, with the thermal terms, it lies under a neighbouring minimum, and so is no barrier from that side.", "centre": "Ge6", "centre's_charge": 1.77, "centre's_neighbours": [{"atoms": "Ge6–O5", "group": "OH(Ge), which leaves", "length_ang": 1.953, "bond_order": 0.46, "charge": -0.84, "hydrogen_bonds_accepted": 0}, {"atoms": "Ge6–O7", "group": "OH", "length_ang": 1.817, "bond_order": 0.69, "charge": -0.91, "hydrogen_bonds_accepted": 0, "angle_from_the_leaving_atom": 92}, {"atoms": "Ge6–F8", "group": "F", "length_ang": 1.827, "bond_order": 0.53, "charge": -0.63, "hydrogen_bonds_accepted": 0, "angle_from_the_leaving_atom": 168}, {"atoms": "Ge6–F9", "group": "F", "length_ang": 1.853, "bond_order": 0.48, "charge": -0.61, "hydrogen_bonds_accepted": 0, "angle_from_the_leaving_atom": 84}, {"atoms": "Ge6–O10", "group": "OH", "length_ang": 1.84, "bond_order": 0.64, "charge": -0.86, "hydrogen_bonds_accepted": 1, "angle_from_the_leaving_atom": 92}, {"atoms": "Ge6–O11", "group": "OH₂", "length_ang": 2.114, "bond_order": 0.34, "charge": -0.68, "hydrogen_bonds_accepted": 0, "angle_from_the_leaving_atom": 85}], "other_changing_bonds": [{"atoms": "O5–H22", "length_ang": 1.192, "bond_order": 0.43}, {"atoms": "O12–H22", "length_ang": 1.224, "bond_order": 0.4}]}, {"point": "intermediate 4", "what": "an adduct", "molecules": "Ge₂H₈O₇F₂ + 2 H₂O", "free_energy_at_25_C_kJ_per_mol": {"ωB97M-V": 6.0, "PBE0-D3(BJ)": 11.3, "r²SCAN-D4": -5.8, "LC-ωPBE-D3(BJ)": 10.6, "ωB97M-V in C-PCM": 9.1}, "energy_without_thermal_terms_by_ωB97M-V_kJ_per_mol": -62.5, "centre": "Ge6", "centre's_charge": 1.78, "centre's_neighbours": [{"atoms": "Ge6–O5", "group": "OH(Ge), which leaves", "length_ang": 2.108, "bond_order": 0.32, "charge": -0.78, "hydrogen_bonds_accepted": 0}, {"atoms": "Ge6–O7", "group": "OH", "length_ang": 1.833, "bond_order": 0.64, "charge": -0.85, "hydrogen_bonds_accepted": 1, "angle_from_the_leaving_atom": 89}, {"atoms": "Ge6–F8", "group": "F", "length_ang": 1.812, "bond_order": 0.54, "charge": -0.62, "hydrogen_bonds_accepted": 0, "angle_from_the_leaving_atom": 172}, {"atoms": "Ge6–F9", "group": "F", "length_ang": 1.822, "bond_order": 0.53, "charge": -0.62, "hydrogen_bonds_accepted": 0, "angle_from_the_leaving_atom": 84}, {"atoms": "Ge6–O10", "group": "OH", "length_ang": 1.837, "bond_order": 0.64, "charge": -0.85, "hydrogen_bonds_accepted": 1, "angle_from_the_leaving_atom": 89}, {"atoms": "Ge6–O13", "group": "OH₂", "length_ang": 1.984, "bond_order": 0.43, "charge": -0.68, "hydrogen_bonds_accepted": 0, "angle_from_the_leaving_atom": 84}]}, {"point": "saddle 5", "what": "Between the two ends of its descents, Ge6–O5 breaks.", "unstable_mode_per_cm": "47i", "that_mode_mostly_changes": ["O5–Ge6"], "free_energy_at_25_C_kJ_per_mol": {"ωB97M-V": 6.3, "PBE0-D3(BJ)": 12.1, "r²SCAN-D4": -2.8, "LC-ωPBE-D3(BJ)": 11.2, "ωB97M-V in C-PCM": 9.2}, "energy_without_thermal_terms_by_ωB97M-V_kJ_per_mol": -60.3, "centre": "Ge6", "centre's_charge": 1.81, "centre's_neighbours": [{"atoms": "Ge6–O5", "group": "OH(Ge), which leaves", "length_ang": 2.779, "bond_order": 0.08, "charge": -0.84, "hydrogen_bonds_accepted": 0}, {"atoms": "Ge6–O7", "group": "OH₂", "length_ang": 1.95, "bond_order": 0.46, "charge": -0.69, "hydrogen_bonds_accepted": 0, "angle_from_the_leaving_atom": 88}, {"atoms": "Ge6–F8", "group": "F", "length_ang": 1.782, "bond_order": 0.58, "charge": -0.6, "hydrogen_bonds_accepted": 0, "angle_from_the_leaving_atom": 180}, {"atoms": "Ge6–F9", "group": "F", "length_ang": 1.83, "bond_order": 0.53, "charge": -0.62, "hydrogen_bonds_accepted": 0, "angle_from_the_leaving_atom": 85}, {"atoms": "Ge6–O10", "group": "OH", "length_ang": 1.809, "bond_order": 0.7, "charge": -0.83, "hydrogen_bonds_accepted": 1, "angle_from_the_leaving_atom": 76}, {"atoms": "Ge6–O13", "group": "OH", "length_ang": 1.794, "bond_order": 0.74, "charge": -0.87, "hydrogen_bonds_accepted": 0, "angle_from_the_leaving_atom": 75}]}, {"point": "the products' complex", "molecules": "GeH₃O₃F₂⁻ + GeH₄O₄ + H₃O⁺ + H₂O", "free_energy_at_25_C_kJ_per_mol": {"ωB97M-V": -4.5, "PBE0-D3(BJ)": -7.4, "r²SCAN-D4": -18.5, "LC-ωPBE-D3(BJ)": -3.7, "ωB97M-V in C-PCM": 9.9}, "energy_without_thermal_terms_by_ωB97M-V_kJ_per_mol": -75.4, "centre": "Ge6", "centre's_charge": 1.81, "centre's_neighbours": [{"atoms": "Ge6–O5", "group": "OH(Ge), which leaves", "length_ang": 4.083, "bond_order": 0, "charge": -0.88, "hydrogen_bonds_accepted": 0}, {"atoms": "Ge6–O7", "group": "OH", "length_ang": 1.788, "bond_order": 0.76, "charge": -0.87, "hydrogen_bonds_accepted": 0}, {"atoms": "Ge6–F8", "group": "F", "length_ang": 1.852, "bond_order": 0.5, "charge": -0.64, "hydrogen_bonds_accepted": 0}, {"atoms": "Ge6–F9", "group": "F", "length_ang": 1.849, "bond_order": 0.47, "charge": -0.6, "hydrogen_bonds_accepted": 1}, {"atoms": "Ge6–O10", "group": "OH", "length_ang": 1.803, "bond_order": 0.71, "charge": -0.84, "hydrogen_bonds_accepted": 1}, {"atoms": "Ge6–O11", "group": "OH", "length_ang": 1.826, "bond_order": 0.64, "charge": -0.8, "hydrogen_bonds_accepted": 2}]}], "barrier": {"at_25_C_kJ_per_mol": {"ωB97M-V": 22.1, "PBE0-D3(BJ)": 28.8, "r²SCAN-D4": 26.5, "LC-ωPBE-D3(BJ)": 24.1, "ωB97M-V in C-PCM": 24.2}, "range_over_the_methods_kJ_per_mol": 6.7, "that_range_as_percent_of_ωB97M-V's_barrier": 30, "by_ωB97M-V_it_runs": "from intermediate 5, a side well that is reached more easily than that top, to intermediate 3", "its_parts_by_ωB97M-V_kJ_per_mol": {"energy_in_a_vacuum": 41.1, "the_continuum": -16.8, "zero_point_energy": -2.8, "thermal_enthalpy": -0.1, "minus_T_times_entropy": 0.7}, "the_same_rise_by_the_structures'_B3LYP-D4_kJ_per_mol": 23.1}, "rates": [{"celsius": 25, "barrier_by_ωB97M-V_kJ_per_mol": 22.1, "log10_of_the_rate_per_second_in_pure_water": {"ωB97M-V": 8.9, "PBE0-D3(BJ)": 7.7, "r²SCAN-D4": 8.2, "LC-ωPBE-D3(BJ)": 8.6, "ωB97M-V in C-PCM": 8.6}}, {"celsius": 80, "barrier_by_ωB97M-V_kJ_per_mol": 22.0, "log10_of_the_rate_per_second_in_pure_water": {"ωB97M-V": 9.6, "PBE0-D3(BJ)": 8.7, "r²SCAN-D4": 9.0, "LC-ωPBE-D3(BJ)": 9.1, "ωB97M-V in C-PCM": 9.2}}, {"celsius": 160, "barrier_by_ωB97M-V_kJ_per_mol": 37.4, "log10_of_the_rate_per_second_in_pure_water": {"ωB97M-V": 8.4, "PBE0-D3(BJ)": 8.2, "r²SCAN-D4": 9.3, "LC-ωPBE-D3(BJ)": 8.1, "ωB97M-V in C-PCM": 8.3}}], "another_path": {"mechanism": "associative: the centre takes a new group, and the bond breaks afterwards", "points": ["the reactants' complex", "saddle 1", "intermediate 1", {"point": "saddle 6", "what": "Between the two ends of its descents, H20 moves from O11 to O13 and H25 moves from O13 to O12.", "unstable_mode_per_cm": "486i", "that_mode_mostly_changes": ["O11–H20", "O13–H20"], "free_energy_at_25_C_kJ_per_mol": {"ωB97M-V": -4.5, "PBE0-D3(BJ)": -7.5, "r²SCAN-D4": -21.3, "LC-ωPBE-D3(BJ)": -4.5, "ωB97M-V in C-PCM": -1.6}, "energy_without_thermal_terms_by_ωB97M-V_kJ_per_mol": -63.8, "centre": "Ge6", "centre's_charge": 1.83, "centre's_neighbours": [{"atoms": "Ge6–O5", "group": "O(Ge), which leaves", "length_ang": 1.79, "bond_order": 0.71, "charge": -0.94, "hydrogen_bonds_accepted": 0}, {"atoms": "Ge6–O7", "group": "OH", "length_ang": 1.795, "bond_order": 0.73, "charge": -0.84, "hydrogen_bonds_accepted": 1, "angle_from_the_leaving_atom": 122}, {"atoms": "Ge6–F8", "group": "F", "length_ang": 1.778, "bond_order": 0.6, "charge": -0.58, "hydrogen_bonds_accepted": 0, "angle_from_the_leaving_atom": 115}, {"atoms": "Ge6–F9", "group": "F", "length_ang": 1.844, "bond_order": 0.5, "charge": -0.61, "hydrogen_bonds_accepted": 1, "angle_from_the_leaving_atom": 92}, {"atoms": "Ge6–O11", "group": "OH", "length_ang": 1.913, "bond_order": 0.52, "charge": -0.77, "hydrogen_bonds_accepted": 1, "angle_from_the_leaving_atom": 91}], "other_changing_bonds": [{"atoms": "O11–H20", "length_ang": 1.252, "bond_order": 0.38}, {"atoms": "O12–H25", "length_ang": 1.522, "bond_order": 0.2}, {"atoms": "O13–H20", "length_ang": 1.168, "bond_order": 0.46}, {"atoms": "O13–H25", "length_ang": 1.035, "bond_order": 0.64}]}, {"point": "intermediate 5", "what": "an adduct", "molecules": "Ge₂H₅O₆F₂⁻ + H₃O⁺ + 2 H₂O", "free_energy_at_25_C_kJ_per_mol": {"ωB97M-V": -14.6, "PBE0-D3(BJ)": -15.8, "r²SCAN-D4": -29.3, "LC-ωPBE-D3(BJ)": -12.9, "ωB97M-V in C-PCM": -4.7}, "energy_without_thermal_terms_by_ωB97M-V_kJ_per_mol": -85.9, "centre": "Ge6", "centre's_charge": 1.8, "centre's_neighbours": [{"atoms": "Ge6–O5", "group": "O(Ge), which leaves", "length_ang": 1.798, "bond_order": 0.69, "charge": -0.94, "hydrogen_bonds_accepted": 0}, {"atoms": "Ge6–O7", "group": "OH", "length_ang": 1.804, "bond_order": 0.7, "charge": -0.84, "hydrogen_bonds_accepted": 1, "angle_from_the_leaving_atom": 119}, {"atoms": "Ge6–F8", "group": "F", "length_ang": 1.867, "bond_order": 0.46, "charge": -0.61, "hydrogen_bonds_accepted": 1, "angle_from_the_leaving_atom": 89}, {"atoms": "Ge6–F9", "group": "F", "length_ang": 1.869, "bond_order": 0.47, "charge": -0.63, "hydrogen_bonds_accepted": 1, "angle_from_the_leaving_atom": 92}, {"atoms": "Ge6–O13", "group": "OH", "length_ang": 1.787, "bond_order": 0.76, "charge": -0.87, "hydrogen_bonds_accepted": 0, "angle_from_the_leaving_atom": 119}]}, {"point": "saddle 7", "what": "Between the two ends of its descents, H20 moves from O11 to O5.", "unstable_mode_per_cm": "176i", "that_mode_mostly_changes": ["O11–H20", "O5–H20"], "free_energy_at_25_C_kJ_per_mol": {"ωB97M-V": -2.9, "PBE0-D3(BJ)": -5.2, "r²SCAN-D4": -16.0, "LC-ωPBE-D3(BJ)": -2.8, "ωB97M-V in C-PCM": -2.1}, "energy_without_thermal_terms_by_ωB97M-V_kJ_per_mol": -57.7, "note": "By ωB97M-V, with the thermal terms, it lies under a neighbouring minimum, and so is no barrier from that side.", "centre": "Ge6", "centre's_charge": 1.84, "centre's_neighbours": [{"atoms": "Ge6–O5", "group": "OH(Ge), which leaves", "length_ang": 1.946, "bond_order": 0.46, "charge": -0.83, "hydrogen_bonds_accepted": 0}, {"atoms": "Ge6–O7", "group": "OH", "length_ang": 1.791, "bond_order": 0.73, "charge": -0.84, "hydrogen_bonds_accepted": 1, "angle_from_the_leaving_atom": 88}, {"atoms": "Ge6–F8", "group": "F", "length_ang": 1.827, "bond_order": 0.53, "charge": -0.62, "hydrogen_bonds_accepted": 0, "angle_from_the_leaving_atom": 177}, {"atoms": "Ge6–F9", "group": "F", "length_ang": 1.773, "bond_order": 0.6, "charge": -0.58, "hydrogen_bonds_accepted": 0, "angle_from_the_leaving_atom": 87}, {"atoms": "Ge6–O12", "group": "OH", "length_ang": 1.793, "bond_order": 0.73, "charge": -0.84, "hydrogen_bonds_accepted": 1, "angle_from_the_leaving_atom": 89}], "other_changing_bonds": [{"atoms": "O5–H20", "length_ang": 1.122, "bond_order": 0.51}, {"atoms": "O11–H20", "length_ang": 1.322, "bond_order": 0.32}]}, {"point": "intermediate 6", "what": "an adduct", "molecules": "Ge₂H₆O₆F₂ + 3 H₂O", "free_energy_at_25_C_kJ_per_mol": {"ωB97M-V": -0.4, "PBE0-D3(BJ)": -2.3, "r²SCAN-D4": -12.1, "LC-ωPBE-D3(BJ)": 0.5, "ωB97M-V in C-PCM": -0.1}, "energy_without_thermal_terms_by_ωB97M-V_kJ_per_mol": -61.7, "centre": "Ge6", "centre's_charge": 1.84, "centre's_neighbours": [{"atoms": "Ge6–O5", "group": "OH(Ge), which leaves", "length_ang": 1.972, "bond_order": 0.43, "charge": -0.8, "hydrogen_bonds_accepted": 0}, {"atoms": "Ge6–O7", "group": "OH", "length_ang": 1.787, "bond_order": 0.74, "charge": -0.83, "hydrogen_bonds_accepted": 1, "angle_from_the_leaving_atom": 87}, {"atoms": "Ge6–F8", "group": "F", "length_ang": 1.821, "bond_order": 0.54, "charge": -0.62, "hydrogen_bonds_accepted": 0, "angle_from_the_leaving_atom": 177}, {"atoms": "Ge6–F9", "group": "F", "length_ang": 1.77, "bond_order": 0.61, "charge": -0.58, "hydrogen_bonds_accepted": 0, "angle_from_the_leaving_atom": 86}, {"atoms": "Ge6–O10", "group": "OH", "length_ang": 1.788, "bond_order": 0.74, "charge": -0.83, "hydrogen_bonds_accepted": 1, "angle_from_the_leaving_atom": 88}]}, {"point": "saddle 8", "what": "Between the two ends of its descents, Ge6–O5 breaks.", "unstable_mode_per_cm": "58i", "that_mode_mostly_changes": ["O5–Ge6"], "free_energy_at_25_C_kJ_per_mol": {"ωB97M-V": 17.5, "PBE0-D3(BJ)": 16.7, "r²SCAN-D4": 10.0, "LC-ωPBE-D3(BJ)": 22.2, "ωB97M-V in C-PCM": 19.6}, "energy_without_thermal_terms_by_ωB97M-V_kJ_per_mol": -46.2, "centre": "Ge6", "centre's_charge": 1.89, "centre's_neighbours": [{"atoms": "Ge6–O5", "group": "OH(Ge), which leaves", "length_ang": 2.832, "bond_order": 0.07, "charge": -0.85, "hydrogen_bonds_accepted": 1}, {"atoms": "Ge6–O7", "group": "OH", "length_ang": 1.743, "bond_order": 0.84, "charge": -0.85, "hydrogen_bonds_accepted": 1, "angle_from_the_leaving_atom": 83}, {"atoms": "Ge6–F8", "group": "F", "length_ang": 1.752, "bond_order": 0.63, "charge": -0.56, "hydrogen_bonds_accepted": 0, "angle_from_the_leaving_atom": 82}, {"atoms": "Ge6–F9", "group": "F", "length_ang": 1.757, "bond_order": 0.63, "charge": -0.57, "hydrogen_bonds_accepted": 0, "angle_from_the_leaving_atom": 170}, {"atoms": "Ge6–O13", "group": "OH", "length_ang": 1.753, "bond_order": 0.83, "charge": -0.85, "hydrogen_bonds_accepted": 0, "angle_from_the_leaving_atom": 68}]}, "the products' complex"], "barrier_at_25_C_kJ_per_mol": {"ωB97M-V": 32.1, "PBE0-D3(BJ)": 32.5, "r²SCAN-D4": 39.2, "LC-ωPBE-D3(BJ)": 35.1, "ωB97M-V in C-PCM": 33.4}}, "net_reaction": {"about": "That bond's reaction with the neutral reagent, between separate molecules in the continuum with no explicit water, each at 1 mol/L but for water, which is pure. Against eight measured equilibria, ωB97M-V's net reactions are 28 kJ/mol (109%) too favourable for the four in which HF replaces a borate's OH, and 6 (47%) off on average for the rest.", "smiles": "O + [OH][Ge]([OH])([OH])[O][Ge]([OH])([F])[F] >> [OH][Ge]([OH])([F])[F] + [OH][Ge]([OH])([OH])[OH]", "free_energy_at_25_C_kJ_per_mol": {"ωB97M-V": -7.5, "PBE0-D3(BJ)": -7.4, "r²SCAN-D4": -7.8, "LC-ωPBE-D3(BJ)": -7.5, "CCSD(T)": -6.0, "ωB97M-V in C-PCM": -3.8}, "energy_without_thermal_terms_by_ωB97M-V_kJ_per_mol": 11.1}, "other_saddles_or_held_points": {"about": "These are the structures' own B3LYP-D4 energies, with no thermal terms, above the reactants' complex. None is on the paths above.", "list": [{"between": ["intermediate 4", "intermediate 2"], "is_a_saddle": true, "energy_kJ_per_mol": 20.3, "changing_bonds_ang": ["O–H 1.24", "O–H 1.76", "O–H 1.19"]}, {"between": ["intermediate 4", "an adduct"], "is_a_saddle": true, "energy_kJ_per_mol": 25.2, "changing_bonds_ang": ["O–H 1.23", "O–H 1.19"]}, {"between": ["the products' complex", "an adduct"], "is_a_saddle": true, "energy_kJ_per_mol": 26.6, "changing_bonds_ang": ["O–Ge 2.70"]}]}, "starts_in_the_search": 10014, "series": ["Ge–OGe(OH)₃, with OH or F on the centre, in which what changes is the number of F groups on the centre", "M(OH)F₂–OM(OH)₃, in which what changes is the element M", "Ge(OH)F₂–OGe(OH)₃ with each etchant"], "structures_ang": {"the separate cluster": ["O 1.131 0.783 0.868", "Ge -0.602 0.961 0.509", "O -1.094 2.506 -0.176", "O -1.677 0.795 1.894", "O -0.863 -0.346 -0.683", "Ge 0.219 -1.614 -1.197", "O 1.834 -1.576 -0.527", "F -0.522 -3.158 -0.874", "F 0.297 -1.611 -2.938", "H 1.449 1.321 1.614", "H -0.600 2.736 -0.981", "H -1.491 0.001 2.423", "H 1.917 -0.797 0.069"], "the reactants' complex": ["O 0.141 -1.778 -0.622", "Ge -1.200 -1.579 0.518", "O -1.775 -3.143 1.098", "O -2.624 -0.793 -0.149", "O -0.582 -0.708 1.960", "Ge -0.011 0.909 2.247", "O 0.194 2.006 0.913", "F 1.451 0.757 3.194", "F -1.122 1.674 3.355", "O 0.126 0.239 -2.420", "O 2.626 -1.124 0.450", "O -1.776 1.635 -1.036", "O 2.061 1.296 -0.720", "H 0.126 -1.088 -1.343", "H -1.070 -3.687 1.487", "H -2.414 0.116 -0.488", "H 0.963 1.741 0.284", "H -0.635 0.794 -2.126", "H 0.023 0.109 -3.375", "H 3.323 -1.660 0.042", "H 1.510 0.977 -1.468", "H -2.342 2.386 -1.271", "H -1.175 1.945 -0.322", "H 2.403 0.464 -0.308", "H 1.781 -1.489 0.100"], "saddle 1": ["O 1.248 -2.706 -2.287", "Ge 0.616 -1.303 -1.423", "O 0.776 -1.730 0.285", "O -1.038 -0.975 -1.944", "O 1.661 0.102 -1.790", "Ge 1.708 1.806 -1.449", "O 1.661 2.397 0.184", "F 3.253 2.320 -2.106", "F 0.636 2.702 -2.501", "O 0.929 0.479 1.854", "O -1.226 1.361 -0.655", "O -1.756 0.431 1.878", "O -1.747 -2.244 1.407", "H 1.015 -2.701 -3.230", "H 0.918 -0.935 0.866", "H -1.302 -0.096 -1.560", "H -2.385 0.744 2.546", "H 1.383 1.690 0.842", "H 1.377 0.431 2.713", "H -1.766 2.114 -0.937", "H -1.517 1.142 0.261", "H -1.669 -2.812 2.189", "H -1.887 -0.549 1.795", "H -0.043 0.546 2.041", "H -0.843 -2.213 1.020"], "intermediate 1": ["O 0.040 -2.044 -0.807", "Ge -1.101 -1.545 0.469", "O -1.663 -2.991 1.317", "O -2.574 -0.817 -0.169", "O -0.304 -0.502 1.660", "Ge 0.467 1.091 1.671", "O -0.165 2.482 0.731", "F 2.004 1.099 2.557", "F -0.387 1.630 3.185", "O 0.353 0.331 -2.188", "O 2.613 -1.681 0.223", "O -1.851 1.576 -1.265", "O 1.617 0.735 0.096", "H 0.171 -1.308 -1.453", "H -0.948 -3.460 1.777", "H -2.398 0.067 -0.583", "H -0.703 3.047 1.311", "H -0.496 0.830 -2.099", "H 0.746 0.582 -3.038", "H 3.316 -1.884 -0.414", "H 1.149 0.685 -0.793", "H -2.458 2.235 -1.632", "H -1.326 2.031 -0.564", "H 2.109 -0.145 0.175", "H 1.787 -2.043 -0.171"], "saddle 2": ["O 2.308 -0.274 1.798", "Ge 0.892 0.802 2.001", "O -0.507 -0.001 2.708", "O 1.228 2.094 3.165", "O 0.640 1.493 0.403", "Ge -0.355 1.065 -1.013", "O -0.124 -0.884 -0.927", "F 0.796 0.953 -2.368", "F -0.712 2.779 -1.504", "O -2.074 0.720 -0.653", "O 2.309 -1.665 -0.547", "O -1.453 -2.012 1.078", "O -1.831 0.417 -3.719", "H 2.539 -0.758 2.609", "H -0.856 -0.737 2.149", "H 2.029 2.596 2.941", "H 0.842 -1.198 -0.844", "H -0.649 -1.338 -0.206", "H -2.596 1.534 -0.735", "H 2.446 -1.189 0.307", "H -1.505 1.113 -4.309", "H -2.418 -2.046 0.971", "H -1.184 -2.916 1.311", "H -2.709 0.727 -3.449", "H 2.945 -1.275 -1.167"], "intermediate 2": ["O 1.146 0.446 -3.458", "Ge 1.086 -0.327 -1.858", "O 2.699 -0.866 -1.358", "O -0.053 -1.686 -2.085", "O 0.333 0.702 -0.660", "Ge 0.834 1.139 1.045", "O 2.509 0.377 1.011", "F 0.913 1.526 2.830", "F 1.430 2.791 0.600", "O -1.009 1.924 1.182", "O 0.036 -0.620 1.706", "O -1.642 -1.822 0.086", "O -2.962 0.567 0.202", "H 1.830 1.134 -3.512", "H 2.827 -0.512 -0.436", "H 0.283 -2.402 -2.649", "H 2.672 -0.150 1.808", "H -1.782 1.383 0.781", "H -1.247 2.142 2.099", "H -2.599 -0.343 0.077", "H -0.372 -0.552 2.586", "H -1.125 -1.941 -0.750", "H -1.988 -2.692 0.335", "H -0.622 -1.096 1.105", "H -3.195 0.878 -0.687"], "saddle 3": ["O 0.429 -0.924 2.419", "Ge 1.184 0.446 1.562", "O 1.539 1.648 2.817", "O 2.671 -0.077 0.703", "O 0.059 0.993 0.361", "Ge -0.161 0.755 -1.466", "O 0.045 -1.130 -1.251", "F -0.121 0.477 -3.279", "F -0.036 2.554 -1.757", "O -1.999 0.719 -1.386", "O -3.229 -0.728 0.504", "O -1.074 -2.217 0.592", "O 1.923 0.764 -1.706", "H 1.007 -1.349 3.075", "H 1.969 2.444 2.462", "H 3.495 0.113 1.182", "H -0.072 -1.608 -2.088", "H -0.525 -1.702 -0.346", "H -2.364 1.606 -1.524", "H -4.013 -1.140 0.112", "H 2.400 0.471 -0.882", "H -0.560 -1.887 1.375", "H -1.963 -1.741 0.633", "H 2.241 1.662 -1.901", "H -2.844 -0.148 -0.210"], "intermediate 3": ["O 0.416 -0.951 2.377", "Ge 1.174 0.436 1.539", "O 1.517 1.609 2.824", "O 2.671 -0.077 0.693", "O 0.059 1.008 0.343", "Ge -0.160 0.725 -1.489", "O 0.074 -1.118 -1.262", "F -0.118 0.478 -3.312", "F -0.057 2.532 -1.782", "O -2.004 0.698 -1.406", "O -3.173 -0.703 0.527", "O -1.113 -2.200 0.635", "O 1.944 0.804 -1.727", "H 0.999 -1.404 3.009", "H 1.932 2.421 2.488", "H 3.488 0.113 1.184", "H 0.035 -1.581 -2.114", "H -0.612 -1.799 -0.214", "H -2.365 1.586 -1.550", "H -3.971 -1.123 0.170", "H 2.416 0.495 -0.908", "H -0.569 -1.859 1.406", "H -2.003 -1.678 0.658", "H 2.233 1.720 -1.876", "H -2.811 -0.130 -0.211"], "saddle 4": ["O 2.554 1.294 -0.758", "Ge 1.721 -0.149 -1.406", "O 2.637 -1.651 -1.265", "O 1.401 -0.048 -3.139", "O 0.188 -0.102 -0.493", "Ge 0.070 -0.258 1.450", "O -0.765 -1.868 1.336", "F 0.295 -0.215 3.263", "F 1.778 -0.961 1.308", "O -1.459 0.764 1.503", "O 1.111 1.582 1.484", "O -1.817 -0.557 -1.762", "O -3.572 0.055 0.041", "H 3.524 1.254 -0.816", "H 2.680 -1.901 -0.324", "H 0.961 0.780 -3.396", "H -1.238 -2.066 2.158", "H -1.251 1.710 1.501", "H -2.847 0.376 0.647", "H -4.101 0.839 -0.173", "H 1.780 1.639 0.751", "H -0.798 -0.343 -1.118", "H -1.864 -1.505 -1.970", "H 1.601 1.686 2.317", "H -2.591 -0.354 -1.136"], "intermediate 4": ["O -1.624 -0.523 2.346", "Ge -0.036 0.214 2.192", "O 0.296 1.474 3.385", "O 1.325 -0.877 2.362", "O -0.064 0.944 0.515", "Ge -1.324 0.524 -1.121", "O -0.797 -1.229 -1.020", "F -2.283 0.347 -2.648", "F -1.505 2.335 -1.189", "O -2.716 0.296 0.057", "O 1.531 -2.071 -0.030", "O 2.575 0.069 -1.297", "O 0.311 0.817 -2.204", "H -2.174 -0.268 1.550", "H -0.465 2.059 3.536", "H 1.449 -1.424 1.538", "H 0.638 -1.847 -0.415", "H -1.522 -1.769 -0.670", "H -3.207 1.123 0.181", "H 1.686 -3.011 -0.203", "H 0.711 1.494 0.305", "H 3.191 -0.146 -2.014", "H 1.230 0.510 -1.841", "H 0.403 1.751 -2.463", "H 2.370 -0.791 -0.851"], "saddle 5": ["O -1.036 0.375 2.032", "Ge 0.690 0.738 1.834", "O 1.295 1.651 3.229", "O 1.741 -0.678 1.843", "O 0.738 1.633 0.288", "Ge -0.904 0.785 -1.787", "O -0.597 -1.042 -1.182", "F -1.966 0.242 -3.111", "F -1.054 2.567 -2.182", "O -2.040 0.961 -0.389", "O 1.882 -1.806 -0.676", "O -1.777 -2.056 0.903", "O 0.758 0.697 -2.456", "H -1.505 0.638 1.193", "H 0.725 2.403 3.458", "H 1.796 -1.116 0.960", "H 0.360 -1.316 -1.065", "H -1.111 -1.422 -0.391", "H -2.412 1.858 -0.390", "H 2.567 -1.403 -1.235", "H 1.635 1.720 -0.075", "H -1.318 -2.865 1.176", "H -1.513 -1.369 1.554", "H 1.016 1.569 -2.794", "H 2.030 -2.764 -0.734"], "the products' complex": ["O 1.610 1.238 1.815", "Ge 1.923 1.980 0.245", "O 2.965 3.398 0.392", "O 2.715 0.685 -0.732", "O 0.470 2.584 -0.554", "Ge -2.147 -0.349 0.547", "O -3.008 0.690 1.719", "F -3.643 -0.518 -0.531", "F -0.622 -0.199 1.581", "O -2.017 -2.137 0.748", "O -1.223 0.404 -0.836", "O 0.488 -2.967 0.055", "O 0.871 -1.011 -1.496", "H 0.786 0.697 1.784", "H 3.828 3.193 0.788", "H 3.164 1.031 -1.523", "H -3.928 0.814 1.436", "H -0.445 -2.782 0.337", "H -2.733 -2.583 0.267", "H 0.049 -0.446 -1.305", "H -1.810 0.526 -1.602", "H 0.463 -3.822 -0.402", "H 0.785 -1.845 -0.873", "H -0.200 1.864 -0.652", "H 1.659 -0.446 -1.208"], "saddle 6": ["O 1.662 -2.110 0.096", "Ge -0.010 -2.001 0.692", "O -1.121 -2.369 -0.646", "O -0.150 -3.148 2.037", "O -0.481 -0.363 1.137", "Ge 0.549 1.056 1.496", "O 1.581 1.837 0.253", "F 0.490 1.637 3.176", "F 1.983 -0.008 1.954", "O 1.799 0.004 -1.889", "O -0.884 2.250 1.071", "O -0.911 -0.107 -2.312", "O -1.988 1.831 -1.041", "H 2.246 -1.613 0.702", "H -1.039 -3.275 -0.988", "H -1.039 -3.157 2.430", "H 1.142 2.618 -0.121", "H 1.860 -0.820 -1.367", "H 1.817 0.704 -1.200", "H -1.453 2.036 -0.023", "H -1.561 2.298 1.766", "H 0.076 -0.030 -2.237", "H -1.113 -0.941 -1.835", "H -1.917 2.620 -1.603", "H -1.537 1.050 -1.549"], "intermediate 5": ["O -0.163 -2.463 0.950", "Ge 0.756 -1.795 -0.432", "O 2.195 -2.763 -0.788", "O -0.466 -1.771 -1.724", "O 1.337 -0.189 -0.024", "Ge 1.108 1.382 -0.867", "O -0.552 2.079 -0.981", "F 1.373 2.248 0.766", "F 0.797 0.538 -2.505", "O -1.776 -0.521 1.763", "O -0.273 1.321 2.702", "O -2.399 0.075 -0.617", "O 2.548 2.225 -1.506", "H 0.401 -2.896 1.613", "H 1.982 -3.688 -1.001", "H -0.196 -1.092 -2.377", "H -0.706 2.696 -0.247", "H -1.177 -1.311 1.606", "H -2.087 -0.241 0.804", "H 0.332 1.693 2.018", "H -0.777 2.077 3.043", "H -1.959 -0.660 -1.094", "H -1.814 0.850 -0.806", "H -1.181 0.239 2.134", "H 2.700 1.966 -2.429"], "saddle 7": ["O 2.487 1.537 -0.181", "Ge 1.758 0.028 0.335", "O 1.200 0.242 2.006", "O 2.923 -1.277 0.129", "O 0.327 -0.366 -0.711", "Ge -0.536 -2.088 -0.989", "O 1.094 -2.802 -1.192", "F -1.374 -3.673 -1.342", "F -1.314 -1.349 -2.401", "O -2.619 0.490 1.203", "O -1.180 1.554 -0.790", "O -1.349 -1.900 0.598", "O 0.596 3.515 -0.040", "H 1.858 2.299 -0.108", "H 0.664 -0.509 2.314", "H 2.469 -2.015 -0.347", "H 1.045 -3.768 -1.285", "H -2.350 0.780 2.088", "H -1.777 1.327 -0.025", "H -0.370 0.510 -0.792", "H -0.630 2.324 -0.503", "H -1.929 -2.660 0.775", "H -2.176 -0.381 1.070", "H 0.479 3.915 0.837", "H 0.703 4.265 -0.649"], "intermediate 6": ["O -0.084 2.730 0.746", "Ge 0.856 1.463 -0.033", "O 1.906 0.557 1.050", "O 1.961 2.034 -1.283", "O -0.355 0.326 -0.788", "Ge -2.249 -0.056 -0.393", "O -2.442 1.686 -0.045", "F -4.014 -0.415 -0.122", "F -2.365 -0.591 -2.077", "O -1.696 -1.282 0.784", "O 3.023 -1.564 -0.388", "O 0.848 -1.533 -1.981", "O 0.304 -0.848 2.632", "H -1.044 2.553 0.580", "H 1.355 0.047 1.719", "H 1.532 2.624 -1.925", "H -3.337 1.883 0.281", "H -2.456 -1.738 1.183", "H 0.376 -2.376 -1.894", "H 2.755 -0.793 0.163", "H 3.842 -1.288 -0.828", "H 0.113 -0.466 -1.300", "H 1.685 -1.632 -1.449", "H -0.069 -0.327 3.359", "H -0.446 -0.993 2.007"], "saddle 8": ["O 1.414 3.137 -0.785", "Ge 1.231 1.434 -0.337", "O 2.514 0.380 -1.012", "O 1.353 1.263 1.414", "O -0.344 0.983 -1.009", "Ge -2.679 0.789 0.581", "O -2.138 -0.857 0.773", "F -1.780 1.911 1.580", "F -4.267 0.834 1.334", "O -0.652 -1.597 -1.642", "O 0.266 -1.214 1.829", "O 1.692 -2.182 -0.272", "O -3.033 1.447 -1.004", "H 2.194 3.554 -0.383", "H 2.585 0.450 -1.979", "H 0.985 0.391 1.703", "H -1.238 -0.958 1.209", "H -0.378 0.031 -1.319", "H 0.152 -1.978 -1.224", "H 0.320 -1.710 2.660", "H 0.813 -1.706 1.167", "H 2.175 -1.375 -0.564", "H 2.328 -2.913 -0.300", "H -1.333 -1.651 -0.946", "H -2.179 1.537 -1.475"]}, "run_times": ["search by a learned potential (OrbMol-v2) plus a model of solvation (25 atoms): 943 s on 32 vCPUs (AMD EPYC).", "convergence of saddles, with the descents to their ends, by B3LYP-D4 in C-PCM water, in PySCF, 11 runs (25 atoms): 324 to 899 s each on 16 vCPUs (AMD EPYC, Intel Xeon).", "relaxation of the lowest candidates by B3LYP-D4 in C-PCM water, in PySCF, 9 runs (25 atoms): 403 to 696 s each on 16 vCPUs (AMD EPYC, Intel Xeon).", "vibrations by B3LYP-D4 in C-PCM water, in PySCF, 16 runs (25 atoms): 475 to 815 s each on 32 vCPUs (AMD EPYC, Intel Xeon).", "def2-TZVPD single points in PySCF, in four functionals in SMD water, and in ωB97M-V also in C-PCM and a vacuum, 20 runs (25 atoms): 547 to 781 s each on 8 vCPUs (AMD EPYC, Intel Xeon).", "search by a learned potential (OrbMol-v2) plus a model of solvation, 3 runs (12 to 13 atoms): 103 to 287 s each on 16 vCPUs (AMD EPYC).", "relaxation of the lowest candidates by B3LYP-D4 in C-PCM water, in PySCF (13 atoms): 231 s on 8 vCPUs (AMD EPYC).", "vibrations by B3LYP-D4 in C-PCM water, in PySCF (13 atoms): 226 s on 16 vCPUs (AMD EPYC).", "relaxation of the lowest candidates by B3LYP-D4 in C-PCM water, in PySCF, 4 runs (3 to 12 atoms): 17 to 133 s each on 4 vCPUs (AMD EPYC, Intel Xeon).", "vibrations by B3LYP-D4 in C-PCM water, in PySCF, 4 runs (3 to 12 atoms): 7 to 235 s each on 4 vCPUs (AMD EPYC, Intel Xeon).", "search by a learned potential (OrbMol-v2) plus a model of solvation, 3 runs (3 to 9 atoms): 10 to 198 s each on 4 vCPUs (AMD EPYC, Intel Xeon).", "def2-TZVPD single points in PySCF, in four functionals in SMD water, and in ωB97M-V also in C-PCM and a vacuum, 5 runs (3 to 13 atoms): 18 to 304 s each on 4 vCPUs (AMD EPYC)."]}